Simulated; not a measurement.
{"formula": "ThNI", "space_group": "P4/nmm", "property": "Seebeck coefficient against doping and temperature", "of": {"carriers": "holes"}, "method": {"name": "Boltzmann equation at a constant relaxation time, on HSE06's bands with spin–orbit coupling, as our own script fitted them to its levels and r²SCAN's", "program": "The DFT code and BoltzTraP2 26.3.1", "known_error": "In our only tests with gaps over 1 eV in r²SCAN, on three oxides and TiCoSb, whose gaps reach 2.2 eV, it fell short of all 14 measured coefficients, typically by a third. Our checks add no k-points between the lines that a note describes, so a value can occasionally be off by several times what they show, above all where many bands cross near an edge, as in a supercell."}, "notes": ["Each mass is that of one parabolic band with as many holes and the same conductivity or Seebeck coefficient.", "The values without an axis are for grains of all orientations side by side.", "While one sign of carrier conducts, the coefficient depends on how the relaxation time changes with energy, and not on its length. The second set of values has scattering in proportion to the density of states, which in doped crystals missed measurements by more, nearly always falling short, and sometimes had the wrong sign.", "Doping only moves the Fermi level in the static crystal's bands, which is crude at 10²¹ per cm³. Phonon drag and polarons are left out, and whether the crystal can be so doped or so heated isn't calculated.", "The remaining notes are on the crystal's structure and ground state.", "The gap in r²SCAN+rVV10 is typically 20 to 30% too narrow, by our tests.", "With spin–orbit coupling a gap in r²SCAN+rVV10 is usually too narrow, so it needn't be nearer the real one than the gap without."], "values": {"net_doping_per_cm3": [1e+18, 1e+19, 1e+20, 1e+21], "seebeck_coefficient_microvolt_per_K": {"300 K": [415, 225, 83, 66], "600 K": [538, 344, 179, 125], "900 K": [655, 459, 280, 172]}, "seebeck_coefficient_with_scattering_by_density_of_states_microvolt_per_K": {"300 K": [355, 165, 22, -36], "600 K": [450, 255, 79, -14], "900 K": [529, 332, 145, 24]}, "seebeck_coefficient_by_axis_microvolt_per_K": {"a": {"300 K": [412, 222, 78, 81], "600 K": [536, 341, 179, 141], "900 K": [662, 467, 290, 187]}, "c": {"300 K": [428, 239, 100, 17], "600 K": [548, 353, 179, 54], "900 K": [627, 430, 242, 92]}}, "conductivity_over_relaxation_time_1e18_per_ohm_m_s": {"300 K": [0.046, 0.44, 3.3, 15], "600 K": [0.032, 0.31, 2.6, 14], "900 K": [0.022, 0.21, 1.9, 13]}, "conductivity_over_relaxation_time_by_axis_1e18_per_ohm_m_s": {"a": {"300 K": [0.057, 0.54, 3.8, 17], "600 K": [0.038, 0.37, 3.0, 17], "900 K": [0.026, 0.26, 2.3, 17]}, "c": {"300 K": [0.025, 0.24, 2.1, 10], "600 K": [0.02, 0.19, 1.7, 8.1], "900 K": [0.013, 0.13, 1.2, 6.4]}}, "fermi_level_below_the_valence_band_top_eV": {"300 K": [-0.06, 0.0, 0.11, 0.3], "600 K": [-0.19, -0.07, 0.07, 0.26], "900 K": [-0.37, -0.19, -0.01, 0.22]}, "conductivity_mass_in_electron_masses": {"300 K": [0.61, 0.64, 0.87, 1.9], "600 K": [0.88, 0.91, 1.1, 2.0], "900 K": [1.3, 1.3, 1.5, 2.1]}, "seebeck_mass_in_electron_masses": {"300 K": [0.54, 0.55, 0.62, 2.3], "600 K": [0.71, 0.72, 0.86, 2.4], "900 K": [1.2, 1.2, 1.3, 2.5]}, "highest_power_factor_over_relaxation_time_1e10_W_per_m_K2_s": {"300 K": 6.4, "600 K": 22, "900 K": 40}, "doping_at_that_power_factor_per_cm3": {"300 K": 1e+21, "600 K": 1e+21, "900 K": 1e+21}, "seebeck_coefficient_at_that_power_factor_microvolt_per_K": {"300 K": 66, "600 K": 125, "900 K": 172}, "with_a_coefficient_of_at_least_100_microvolt_per_K": {"highest_power_factor_over_relaxation_time_1e10_W_per_m_K2_s": {"300 K": 2.6}, "doping_at_that_power_factor_per_cm3": {"300 K": 3e+19}, "seebeck_coefficient_at_that_power_factor_microvolt_per_K": {"300 K": 145}}, "gap_of_these_bands_eV": 3.43}, "structure": {"origin_choice": 2, "cell": {"a": 4.108, "c": 9.268}, "sites": [["Th", "2c", 0.25, 0.25, 0.1227], ["N", "2a", 0.75, 0.25, 0], ["I", "2c", 0.25, 0.25, 0.6643]], "relaxed_in": "r²SCAN+rVV10", "starting_structure": "a calculated one from the Materials Project"}, "ground_state": {"method": "r²SCAN+rVV10", "program": "dft", "energy_above_hull_meV_per_atom": 0, "magnetic_order": "none"}, "notes_on_the_results": {"notes": ["The bands are r²SCAN's, corrected by a fit to HSE06's own levels at 56 k-points. Near the edges the fit misses a point that is left out of it by about 4 meV, on average.", "The bands have a gap of 3.43 eV, against a gap of 2.83 eV in r²SCAN with spin–orbit coupling. HSE06 places f bands only roughly, so these results would be unreliable if the narrow f bands of Th lay near a band edge, which this calculation doesn't tell.", "Within 0.3 eV of their top, the valence bands have maxima at Γ (one valley) and at Γ (one valley, 0.25 eV lower).", "The sums count the calculated bands' states within 1.2 eV of the band edges, with BoltzTraP2's limit on the Fermi function's argument (fd._FD_XMAX) set to 60. For the second set, our script finds the mean squared velocity at each energy in bins of 0.005 meV, on up to eight randomly shifted k-meshes.", "BoltzTraP2 interpolated the bands from 444 k-points that symmetry leaves distinct, and misses further points near the edges by about 1 meV. The crystal's lattice planes lie up to 9.3 Å apart, so each k-point near a band edge was put on a line of 16 across the zone, at right angles to those planes. As a check, the sums were repeated with lines of half as many, and with a Fourier series that is smoother from one line to the next, each time with other random shifts. That changes the given tables of Seebeck coefficients and conductivities by 1% or less, with a coefficient's size taken as at least 86 μV/K and at most 500.", "The highest power factor is sought among the dopings of 10¹⁷ to 10²¹ per cm³ that give the coefficient the carriers' own sign, and leave the Fermi level within 0.5 eV of the gap. At 300, 600 and 900 K it is still rising at one of those limits. At 300 K its coefficient is under 100 μV/K in size, so the carriers' own conduction of heat would leave a poor thermoelectric."]}, "run_times": {"this_property": ["r²SCAN single point, 2 runs (6 atoms): 8 s (64 k-points) and 11 s (256 k-points) on 4 vCPUs (AMD EPYC).", "r²SCAN single point with band energies, 2 runs (6 atoms, 64 k-points): 8 s (bands at 10 k-points) and 11 s (bands at 55 k-points) on 4 vCPUs (AMD EPYC).", "r²SCAN+SOC single point with band energies, 2 runs (6 atoms, 64 k-points): 9 s (bands at 40 k-points) and 21 s (bands at 94 k-points) on 16 vCPUs (AMD EPYC).", "r²SCAN+SOC single point with band energies, 4 runs (6 atoms, 64 k-points): from 15 s (bands at 8 k-points) to 22 s (bands at 23 k-points) on 4 vCPUs (AMD EPYC), summing to 70 s.", "Gaussian-process model of a hybrid's correction to the bands, 3 runs: 1 to 2 s each on 4 vCPUs (AMD EPYC), summing to 4 s.", "HSE06+SOC single point with band energies, 2 runs (6 atoms, 36 k-points, light settings): 59 s (bands at 20 k-points) and 71 s (bands at 26 k-points) on 16 vCPUs (AMD EPYC).", "r²SCAN+SOC single point with band energies, 2 runs (6 atoms, 64 k-points): 25 s (bands at 167 k-points) and 28 s (bands at 168 k-points) on 16 vCPUs (Intel Xeon).", "BoltzTraP2, band interpolation and Boltzmann transport, 3 runs (6 atoms, 9 bands): from 19 s (244 irreducible k-points) to 22 s (444 irreducible k-points) on 4 vCPUs (AMD EPYC), summing to 62 s.", "BoltzTraP2, band interpolation and search for valleys (6 atoms, 9 bands, 115 irreducible k-points): 4 s on 4 vCPUs (AMD EPYC).", "Together these used 69 vCPU-minutes."]}}